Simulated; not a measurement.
{"formula": "AuInS", "space_group": "P2_1/c", "property": "point defect", "of": {"defect": "Cr on In's site"}, "method": {"name": "HSE06 supercell at one k-point, with the atoms held where r²SCAN left them after a search in PBEsol, and corrected for its size", "program": "VASP 6.6.1, with our DFT code for the band gap and the permittivities, and pydefect 0.10.1 for the correction", "known_error": "Twelve levels of V to Ni in five semiconductors, none an oxide or halide, lay 0.2 eV too near the valence band on average and up to 0.75."}, "notes": ["Charges from +3 to −3 were calculated, in a supercell of 48 atoms whose images lie 9.9 Å apart. There, at one mean-value k-point, away from Γ, VASP relaxed 40 defect structures with PBEsol, and then, with r²SCAN, the best at each charge that the defect held. A relaxation stops, often at its first step in the second functional, once it is predicted to gain under 4 meV more in the first or 8 meV in the second, and that gain is counted. One that runs out of steps may have up to 50 meV left. The size correction (after Kumagai and Oba) uses a static permittivity of 12 to 25 by axis.", "Where Cr has a partly filled d or f shell, its levels are less sure, since its structures and spins come from semilocal functionals, and a hybrid too can misplace such a shell.", "Only the nearest neighbours are listed, so longer bonds may be left out.", "The remaining notes are on the crystal's structure and ground state.", "The gap in r²SCAN is typically 20 to 30% too narrow, by our tests."], "caution": "Some of these results are doubtful; see the notes after them.", "values": {"host_band_gap_eV": 1.39, "stable_charges": null, "transition_levels": [{"charges": "+1/0", "above_valence_band_eV": null, "below_conduction_band_eV": null}, {"charges": "0/-1", "above_valence_band_eV": 0.65, "below_conduction_band_eV": 0.73}]}, "structure": {"cell": {"a": 6.608, "b": 6.419, "c": 7.206, "beta": 114.58}, "sites": [["Au", "4e", 0.2342, 0.2417, 0.2561], ["In", "4e", 0.3674, 0.6139, 0.1963], ["S", "4e", 0.1397, 0.6263, 0.8017]], "relaxed_in": "r²SCAN", "starting_structure": "a calculated one from the Alexandria database"}, "ground_state": {"method": "r²SCAN", "program": "our DFT code", "energy_above_hull_meV_per_atom": 42, "magnetic_order": "none"}, "notes_on_the_results": {"notes": ["VASP then ran HSE06 on five of the defect's structures and on the perfect cell, with the atoms held. Those are the states that were stable in r²SCAN or might become so, with any other spin that lay lowest in PBEsol but that neither of the two could hold, and the hybrid hasn't tested any other charge. The valence-band top is the perfect cell's highest level, moved by r²SCAN's step from its k-point to the true top, and the gap of 1.4 eV is HSE06's by our DFT code. These values leave out spin–orbit coupling, which hardly changes the ground state's gap.", "A carrier is widely spread in the hybrid. In so small a cell its exchange with itself and the size correction then make its level too deep, so that isn't settled.", "As the Fermi level rises through the gap, the defect's charge seems to go from +1 to 0, then −1. (+1/0) isn't settled, and came out 0.30 eV above the valence-band top and 1.09 eV below the conduction-band bottom. (0/−1) lies 0.65 eV above the valence-band top and 0.73 eV below the conduction-band bottom.", "Counting from the valence-band top, the study from r²SCAN's energies, in the same gap, has (+1/0) at 0.25 eV; (0/−1) at 0.95 eV.", "At a charge of +1, with two unpaired electrons and 76% of the atoms' spin on one Cr, it has 2 S at 2.25 to 2.28 Å and 2 Au at 2.60 Å, where In had 2 S at 2.56 to 2.61 Å and 2 Au at 2.64 Å. At a charge of 0, with three unpaired electrons and 89% of the atoms' spin on one Cr, it has 2 S at 2.31 Å and 2 Au at 2.60 Å, where In had 2 S at 2.56 to 2.61 Å and 2 Au at 2.64 Å. At a charge of −1, with four unpaired electrons and 94% of the atoms' spin on one Cr, it has 2 S at 2.36 to 2.42 Å and 2 Au at 2.63 to 2.65 Å, where In had 2 S at 2.56 to 2.61 Å and 2 Au at 2.64 Å.", "In HSE06 some of the charge is in a band at a charge of +3, so that state is left out.", "At a charge of +1 a carrier has a wide orbital, which in so small a cell gains up to 0.12 eV too much by exchange with itself, so it may be bound that much less."]}, "run_times": {"this_property": ["Our DFT code, r²SCAN single point (12 atoms, 36 k-points): 12 s on 4 vCPUs (Intel Xeon).", "Our DFT code, HSE06 single point with band energies (12 atoms, 64 k-points, bands at 7 k-points): 3.3 min on 16 vCPUs (AMD EPYC).", "Our DFT code, r²SCAN single point with band energies (12 atoms, 80 k-points, bands at 4 k-points): 20 s on 4 vCPUs (Intel Xeon).", "Our DFT code, r²SCAN DFPT Γ-point phonons, permittivity and Born charges with their ground state (12 atoms, 90 k-points, 7×7×7 k-mesh for the density and further k-points of its own for the field's response): 2.1 min on 16 vCPUs (AMD EPYC).", "pydefect, finite-size charge corrections, 45 runs: 1 to 3 s each on 4 vCPUs, summing to 73 s.", "Its runs, timed or not, include those on the perfect crystal, and the semilocal search for the defect's structures."]}}